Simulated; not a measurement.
{"formula": "CaPd4Zn2In", "space_group": "R-3m", "property": "plasma frequency and Fermi velocity", "method": {"name": "r²SCAN", "program": "The DFT code and BoltzTraP2 26.3.1", "known_error": "In our tests on 28 metals, its plasma frequencies missed the measured ones by 13% in the median and were mostly too high, most of all in the magnets Fe and FeSn, at 1.7 and 2.6 times the measured."}, "notes": ["BoltzTraP2 interpolated the bands from 2891 irreducible k-points. The sums over the Fermi surface are at 300 K, without spin–orbit coupling. The plasma frequency is Drude's, unscreened. All electrons are taken to have one mean free path λ, which isn't calculated. Correlations that make electrons heavier are left out."], "values": {"plasma_frequency_eV": 6.1, "rms_fermi_velocity_1e5_m_per_s": 7.53, "resistivity_times_mean_free_path_1e-16_ohm_m2": 10.3, "lowest_plasma_frequency_eV": 5.35, "highest_plasma_frequency_eV": 6.44, "resistivity_times_mean_free_path_along_best_axis_1e-16_ohm_m2": 9.42, "resistivity_times_mean_free_path_along_worst_axis_1e-16_ohm_m2": 12.5}, "structure": {"cell": {"a": 4.527, "c": 22.292}, "sites": [["Ca", "3a", 0, 0, 0], ["Pd", "6c", 0, 0, 0.1289], ["Pd", "6c", 0, 0, 0.3813], ["Zn", "6c", 0, 0, 0.2519], ["In", "3b", 0, 0, 0.5]], "relaxed_in": "r²SCAN", "starting_structure": "a calculated one from the Alexandria database"}, "ground_state": {"method": "r²SCAN", "program": "dft", "energy_above_hull_meV_per_atom": 110, "magnetic_order": "none"}, "notes_on_the_results": {"notes": ["The plasma frequency is 6.44 eV in the ab plane and 5.35 along c, with a root mean square of 6.10. On their own k-mesh, these sums have 0.41 states per eV and atom at the Fermi level.", "The resistivity times λ is 9.42 × 10⁻¹⁶ Ω m² in the ab plane and 12.5 along c, with a harmonic mean of 10.3."]}, "run_times": {"this_property": ["r²SCAN single point with band energies, 2 runs (8 atoms, 392 k-points): 23 s (bands at 58 k-points) and 39 s (bands at 169 k-points) on 4 vCPUs (Intel Xeon).", "r²SCAN single point with band energies, 8 runs (8 atoms, 392 k-points): from 9 s (bands at 320 k-points) to 41 s (bands at 1,446 k-points) on 16 vCPUs, summing to 2.6 min.", "BoltzTraP2, band interpolation and Boltzmann transport, 5 runs (8 atoms, 5 bands): from 15 s (58 irreducible k-points) to 1.7 min (2,891 irreducible k-points) on 4 vCPUs (AMD EPYC), summing to 3.0 min.", "Together these used 58 vCPU-minutes."]}}